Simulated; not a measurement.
{"formula": "ScIr3Al2", "space_group": "P4/mmm", "property": "orbital make-up of the electronic states", "method": {"name": "r²SCAN, with Löwdin's projections of the states", "program": "our DFT code", "known_error": "In our tests on 61 crystals, our DFT code and VASP agreed within 0.05 eV on a centre and 1 point on a share nine times in ten, but another choice of orbitals often changes a share by 10 to 60% of itself, and typically moves a centre by 0.1 eV, or by 0.3 for an early metal's d and 0.7 for a metal's p."}, "notes": ["Our DFT code projects the states on free atoms' orbitals, made orthogonal by Löwdin's method, and our own script averages over energy, so counts and shares are approximate.", "A shell's centre is the mean energy of the middle 80% of its filled states, over all its element's atoms, and its marks are the means around their 10% and 90% points. Its count includes its share of the bonds, so a formally empty shell has one too.", "Energies are from the Fermi level, and states are counted down to −12 eV, or −17 for Sc 3d and Al 3p. A shell may have gaps between its marks, so its centre is a mean and needn't be a level. Weight in a distant band can pull a mark far out, and the centre too.", "Densities of states are of both spins, and are converged to about 5%, except beside narrow peaks and in dips. Those at the Fermi level are averaged over about 0.1 eV, so beside a steep edge they take in its tail.", "The rest of the states lies in shells that aren't named, such as most elements' outer s, or in no orbital, as between the atoms. Most metals' empty p shells aren't projected on, so their neighbours' counts and shares take in part of that weight.", "The d shell of Sc is wide enough to take in part of the neighbours' states, so its weight in the filled states and at the Fermi level can be too high.", "These states are calculated without spin–orbit coupling, which would split Ir 5d."], "structure": {"cell": {"a": 3.036, "c": 9.4}, "sites": [["Sc", "1a", 0, 0, 0], ["Ir", "1d", 0.5, 0.5, 0.5], ["Ir", "2h", 0.5, 0.5, 0.1849], ["Al", "2g", 0, 0, 0.3389]], "relaxed_in": "r²SCAN", "starting_structure": "a calculated one from the Alexandria database"}, "values": {"filled_shells": {"Sc 3d": {"electrons_per_atom": 1.9, "centre_eV": -3.21, "lower_mark_eV": -5.5, "upper_mark_eV": -1.0}, "Ir 5d": {"electrons_per_atom": 8.1, "centre_eV": -3.61, "lower_mark_eV": -5.9, "upper_mark_eV": -1.9}, "Al 3p": {"electrons_per_atom": 2.2, "centre_eV": -5.13, "lower_mark_eV": -8.7, "upper_mark_eV": -1.7}}, "states_at_the_fermi_level_per_eV_per_atom": 0.3, "mean_states_per_eV_per_atom_in_ranges_from_the_fermi_level": {"−1.5 to 0 eV": 0.21, "−0.3 to 0 eV": 0.19, "0 to 0.3 eV": 0.42, "0 to 1.5 eV": 0.49}, "shares_at_the_fermi_level_percent": {"Ir 5d": 53, "Sc 3d": 21, "Al 3p": 11, "the rest": 14}, "states_at_the_fermi_level_per_eV_per_atom_of_its_element": {"Sc 3d": 0.38, "Ir 5d": 0.32, "Al 3p": 0.1}}, "ground_state": {"method": "r²SCAN", "program": "our DFT code", "energy_above_hull_meV_per_atom": 33, "magnetic_order": "none"}, "notes_on_the_results": {"notes": ["Within 1.5 eV of the Fermi level the density of states, per eV and atom and averaged over about 0.1 eV, is highest (0.65) at the upper end of that range. Within 1.5 eV of the Fermi level it is lowest (0.13) at −0.40 eV."]}, "run_times": {"this_property": ["Our DFT code, r²SCAN single point with density of states (6 atoms, 576 k-points, 3,388-point k-mesh for the density of states): 25 s on 4 vCPUs (AMD EPYC)."]}}